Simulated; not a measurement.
{"formula": "Ba2InAlSe5", "space_group": "Cmc2_1", "property": "band gap", "method": {"name": "HSE06, without phonons or spin–orbit coupling, but for the values that name the coupling", "program": "dft", "known_error": "In our tests on 150 semiconductors to which it gave 1 to 4 eV, HSE06 missed the measured gap by 0.3 eV on average, and was up to about 1 eV too narrow in ionic ones."}, "notes": ["In our tests on 16 gaps under 4 eV, HSE06 with the coupling was 0.2 eV narrower than measured on average, and it can be 1 eV narrower in an ionic crystal."], "structure": {"cell": {"a": 4.104, "b": 19.364, "c": 12.904}, "sites": [["Ba", "4a", 0, 0.1153, 0], ["Ba", "4a", 0, 0.1228, 0.3786], ["In", "4a", 0, 0.2214, 0.659], ["Al", "4a", 0, 0.436, 0.2401], ["Se", "4a", 0, 0.0472, 0.638], ["Se", "4a", 0, 0.2855, 0.0193], ["Se", "4a", 0, 0.3163, 0.2999], ["Se", "4a", 0, 0.3543, 0.6879], ["Se", "4a", 0, 0.4957, 0.3986]], "relaxed_in": "r²SCAN+rVV10", "starting_structure": "a calculated one from the Alexandria database"}, "values": {"band_gap_eV": 2.05, "gap_type": "direct", "valence_top_at": "Γ", "conduction_bottom_at": "Γ", "least_direct_gap_eV": 2.05, "band_gap_with_spin_orbit_eV": 1.96}, "ground_state": {"method": "r²SCAN+rVV10", "program": "dft", "energy_above_hull_meV_per_atom": 35, "band_gap_eV": 1.59, "magnetic_order": "none"}, "notes_on_the_results": {"notes": ["The gap with spin–orbit coupling is HSE06's, less the 0.09 eV that the coupling takes from the gap in r²SCAN on this structure."]}, "run_times": {"this_property": ["HSE06 single point with band energies (18 atoms, 20 k-points, bands at 4 k-points): 38 s on 16 vCPUs (AMD EPYC).", "r²SCAN single point, 2 runs (18 atoms): 20 s (20 k-points) and 46 s (80 k-points) on 4 vCPUs (AMD EPYC).", "r²SCAN single point with band energies (18 atoms, 20 k-points, bands at 48 k-points): 20 s on 16 vCPUs (AMD EPYC).", "r²SCAN single point with band energies (18 atoms, 20 k-points, bands at 4 k-points): 21 s on 4 vCPUs (AMD EPYC).", "r²SCAN+SOC single point with band energies (18 atoms, 20 k-points, with a search for the band edges over many further k-points): 2.5 min on 16 vCPUs (AMD EPYC).", "Together these used 62 vCPU-minutes.", "Of these, the runs added for a study of the band edges with spin–orbit coupling (methods run: r²SCAN, r²SCAN+SOC) used 51 vCPU-minutes.", "A calculation may also rest on runs that weren't added for it."]}}